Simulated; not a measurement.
{"formula": "Cu5RuBr12", "space_group": "C2/m", "property": "orbital make-up of the electronic states", "method": {"name": "r²SCAN+U+rVV10 (U = 3 eV on Cu), with Löwdin's projections of the states", "program": "our DFT code", "known_error": "In our tests on eleven compounds of Cr to Ni, VASP's U, which acts on other orbitals than our DFT code's, gave the d states 1 to 9 points more of the valence edge, in one made the lowest empty state another band's, and moved the d states' centre up by up to 0.4 eV and the anion's p down by up to 0.6 in the five where those were compared, while another choice of orbitals often changes a share by 10 to 60% of itself."}, "notes": ["Our DFT code projects the states on free atoms' orbitals, made orthogonal by Löwdin's method, and our own script averages over energy, so counts and shares are approximate.", "A shell's centre is the mean energy of the middle 80% of its filled states, over all its element's atoms, and its marks are the means around their 10% and 90% points. Its count includes its share of the bonds, so a formally empty shell has one too.", "Energies are from the valence-band top, and states are counted down to −12 eV, or −17 for Br 4p. A shell may have gaps between its marks, so its centre is a mean and needn't be a level. Weight in a distant band can pull a mark far out, and the centre too.", "The U lowers the filled states of the shell that it acts on and raises the empty ones, so these figures depend on its size.", "The shares of the highest filled and the lowest empty state are means over any states that are degenerate with them. Those within 0.3 eV can differ, since a flatter band nearby can outweigh that state.", "The rest of the states lies in shells that aren't named, such as most elements' outer s, or in no orbital, as between the atoms. Most metals' empty p shells aren't projected on, so their neighbours' counts and shares take in part of that weight.", "These states are calculated without spin–orbit coupling, which would split Br 4p.", "The remaining notes are on the crystal's structure and ground state.", "r²SCAN+U+rVV10 can choose the wrong magnetic order, or give one to a crystal that really has none.", "Where Cu is beyond divalent, the gap and the moments can be false: r²SCAN with a U gave both to LaCuO₃, whose films are paramagnetic metals (Wang et al., arXiv:2504.07369, 2025)."], "caution": "The crystal's structure or ground state is in some doubt; see the notes after the results.", "structure": {"cell": {"a": 6.76, "b": 10.719, "c": 12.37, "beta": 103.35}, "sites": [["Cu", "2a", 0, 0, 0], ["Cu", "4g", 0, 0.3333, 0], ["Cu", "4h", 0, 0.1709, 0.5], ["Ru", "2d", 0, 0.5, 0.5], ["Br", "4i", 0.1375, 0, 0.3937], ["Br", "4i", 0.3293, 0, 0.8781], ["Br", "8j", 0.0911, 0.3349, 0.3776], ["Br", "8j", 0.17, 0.1667, 0.1217]], "relaxed_in": "r²SCAN+U+rVV10 (U = 3 eV on Cu)", "starting_structure": "a calculated one from the Alexandria database"}, "values": {"filled_shells": {"Cu 3d": {"electrons_per_atom": 9.6, "centre_eV": -3.45, "lower_mark_eV": -5.0, "upper_mark_eV": -1.7}, "Ru 4d": {"electrons_per_atom": 6.8, "centre_eV": -2.27, "lower_mark_eV": -4.9, "upper_mark_eV": -0.3}, "Br 4p": {"electrons_per_atom": 5.4, "centre_eV": -3.01, "lower_mark_eV": -5.1, "upper_mark_eV": -1.0}}, "shares_within_0.3_eV_of_the_valence_band_top_percent": {"Br 4p": 38, "Ru 4d": 35, "Cu 3d": 25, "the rest": 2}, "shares_within_0.3_eV_of_the_conduction_band_bottom_percent": {"Br 4p": 45, "Cu 3d": 34, "Ru 4d": 18, "the rest": 2}, "shares_of_the_highest_filled_state_percent": {"Ru 4d": 39, "Br 4p": 38, "Cu 3d": 21, "the rest": 2}, "shares_of_the_lowest_empty_state_percent": {"Br 4p": 37, "Ru 4d": 35, "Cu 3d": 25, "the rest": 2}}, "ground_state": {"method": "r²SCAN+U+rVV10", "program": "our DFT code", "energy_above_hull_meV_per_atom": 12, "magnetic_order": "antiferromagnetic", "kind_of_order_is_decided_in_this_method": false}, "notes_on_the_results": {"notes": ["The remaining notes are on the crystal's structure and ground state.", "The magnetic order is undecided, since the lowest states are too close to rank with confidence.", "In its magnetic order, a distortion shifts atoms by up to 0.05 Å, which is averaged out in the structure that is given.", "The electrons with a U may settle in several states, and this is the lowest that a search found in this cell.", "The crystal has moments on Ru, which has no U, and in our tests on such compounds so narrow a gap in r²SCAN+U+rVV10 was typically a seventh of HSE06's.", "The ground state leaves out spin–orbit coupling, which is strong on Ru, and can change or remove the moments, and with them the order and any gap."]}, "run_times": {"this_property": ["Our DFT code, r²SCAN+U+rVV10 single point with density of states (36 atoms, 75 k-points, 300-point k-mesh for the density of states, spin-polarised): 12 min on 16 vCPUs (Intel Xeon)."]}}